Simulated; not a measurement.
{"title": "As in place of Si, by its depth in H-covered Si(001)-2×1, strained by +3.0% in its plane", "sort": "surface segregation", "process": "epitaxy on Si from the vapour, or its doping, pretreatment or contamination", "equation": "As (deep) + Si (shallow) → As (shallow) + Si (deep)", "surface": "H-covered Si(001)-2×1, strained by +3.0% in its plane: rows of dimers, eight to a cell. Each dangling bond bears H.", "series": [{"series": "surface segregation, as the strain changes (dopant: As; crystal: Si; face: (001)-2×1; cover: H)", "what_changes": "the strain", "here": "strained by +3.0% in its plane"}, {"series": "surface segregation, as the dopant changes (crystal: Si; face: (001)-2×1; cover: H; strain: strained by +3.0% in its plane)", "what_changes": "the dopant", "here": "As"}, {"series": "surface segregation, as the cover changes (dopant: As; crystal: Si; face: (001)-2×1; strain: strained by +3.0% in its plane)", "what_changes": "the cover", "here": "H"}], "method": {"slab": "The slab has 14 atomic layers, and was built, before its strain, at the bulk's r²SCAN+rVV10 lattice constants. Its lowest two layers are held, as is the underside's ending of H. The top's reconstruction and cover were chosen, and weren't tested against others. The dopant was relaxed from the lattice's sites. No other form, such as an interstitial, was searched for. For this record DFT relaxed all but the 64 held atoms of the slab's 272 (Si₂₂₃AsH₄₈), in a periodic cell of 15.84 by 15.84 Å at 90° (2.51 nm²) that is 32.5 Å high.", "dft": "Plane-wave PAW DFT in our DFT code, with a cutoff of 510 eV (around which the plane waves fade out), the single k-point (0.25, 0.25), Gaussian smearing of 0.02 eV and a dipole correction. Each gas is one molecule in a box, at the same cutoff. Structures were converged on r²SCAN+rVV10's own forces, to 0.03 eV/Å unless a doubt says otherwise, by our optimiser, in which a learned potential only chooses the next point. Each energy is then a single point with a search for lower electronic states, magnetic ones included. The values in HSE06-D3(BJ), rev-vdW-DF2 and RPBE are such single points on r²SCAN+rVV10's structures, and not those methods' own minima or saddles. RPBE has no dispersion term, so can put a state that dispersion binds, as it does a large adsorbed molecule, far too high.", "search": "Each slab was relaxed by DFT from the built lattice, with no search for rebuilt forms, so a lower form may exist."}, "known_errors": ["This sort of step missed our check against measurements. Against 6 measured segregation enthalpies on Si(001) and Ge(001), r²SCAN+rVV10 was off by 0.29 eV on average (53% of their mean size), and too low in 4. On the same structures the error was 0.30 eV (53%) in HSE06-D3(BJ), 0.26 eV (47%) in rev-vdW-DF2, 0.28 eV (51%) in RPBE. Of 9 differences over 0.3 eV between those cases, r²SCAN+rVV10 had the right sign in 8, and was off by 0.39 eV (72%) on average. The references are all one laboratory's, from growth that may not have reached equilibrium, and no compound was checked.", "On our structures, mostly of non-metals, VASP's single points repeated 133 of r²SCAN+rVV10's barriers to 0.008 eV on average (1% of their mean size), and 159 reaction energies to 0.012 eV (1%). A finer k-mesh moved such values by under 0.01 eV on average (under 1%), and by 0.17 eV at most.", "Segregation energies can depend more on the k-mesh than that average, where the dopant gives a carrier. A dopant can also give its carrier to the surface's own states, and its energy then needn't have levelled off by the deep reference's layer.", "Energies are electronic ones, extrapolated to no smearing, with no zero-point, thermal or entropy terms and no spin–orbit coupling. They hold for this slab and coverage, and the slab's size wasn't varied for this case."], "values": [{"quantity": "segregation energy to the top atomic layer", "definition": "The neutral slab's energy with the As atom there, less that with it in the ninth atomic layer, so it's negative where the shallower site is favoured. There is one As atom to 251 Å² of the face, so neither state is the dilute bulk's. In a covered site the As atom starts bonded to that site's H.", "eV": {"r²SCAN+rVV10": 0.24, "HSE06-D3(BJ)": 0.25, "rev-vdW-DF2": 0.24, "RPBE": 0.22}, "agreement": "The slab's 3 methods with dispersion agree on the sign, and span 0.01 eV, or 4% of r²SCAN+rVV10's value. RPBE, without dispersion, has the same sign as r²SCAN+rVV10."}, {"quantity": "segregation energy to the second atomic layer", "definition": "As for the value before, at this site.", "eV": {"r²SCAN+rVV10": -0.06, "HSE06-D3(BJ)": -0.04, "rev-vdW-DF2": -0.06, "RPBE": -0.07}, "agreement": "The slab's 3 methods with dispersion agree on the sign, and span 0.02 eV. RPBE, without dispersion, has the same sign as r²SCAN+rVV10."}, {"quantity": "segregation energy to the third atomic layer (between the dimer rows)", "definition": "As for the value before, at this site.", "eV": {"r²SCAN+rVV10": 0.12, "HSE06-D3(BJ)": 0.16, "rev-vdW-DF2": 0.1, "RPBE": 0.07}, "agreement": "The slab's 3 methods with dispersion agree on the sign, and span 0.06 eV, or 50% of r²SCAN+rVV10's value. RPBE, without dispersion, has the same sign as r²SCAN+rVV10."}, {"quantity": "segregation energy to the third atomic layer (under a dimer row)", "definition": "As for the value before, at this site.", "eV": {"r²SCAN+rVV10": -0.11, "HSE06-D3(BJ)": -0.12, "rev-vdW-DF2": -0.1, "RPBE": -0.11}, "agreement": "The slab's 3 methods with dispersion agree on the sign, and span 0.02 eV, or 18% of r²SCAN+rVV10's value. RPBE, without dispersion, has the same sign as r²SCAN+rVV10."}, {"quantity": "segregation energy to the fourth atomic layer (between the dimer rows)", "definition": "As for the value before, at this site.", "eV": {"r²SCAN+rVV10": 0.07, "HSE06-D3(BJ)": 0.08, "rev-vdW-DF2": 0.06, "RPBE": 0.06}, "agreement": "The slab's 3 methods with dispersion agree on the sign, and span 0.02 eV. RPBE, without dispersion, has the same sign as r²SCAN+rVV10."}, {"quantity": "segregation energy to the fourth atomic layer (under a dimer row)", "definition": "As for the value before, at this site.", "eV": {"r²SCAN+rVV10": -0.05, "HSE06-D3(BJ)": -0.06, "rev-vdW-DF2": -0.03, "RPBE": -0.04}, "agreement": "The slab's 3 methods with dispersion agree on the sign, and span 0.03 eV. RPBE, without dispersion, has the same sign as r²SCAN+rVV10."}, {"quantity": "segregation energy to the sixth atomic layer", "definition": "As for the value before, at this site.", "eV": {"r²SCAN+rVV10": -0.02, "HSE06-D3(BJ)": -0.02, "rev-vdW-DF2": -0.01, "RPBE": -0.01}, "agreement": "The slab's 3 methods with dispersion agree on the sign, and span 0.01 eV."}, {"quantity": "segregation energy to the top atomic layer, with that site's H gone to the gas as ½ H₂", "definition": "The energy of the slab with a bare As atom in its top layer and of half a H₂ molecule, less that of the wholly covered slab with the As atom in the ninth atomic layer.", "eV": {"r²SCAN+rVV10": -0.63, "HSE06-D3(BJ)": -0.58, "rev-vdW-DF2": -0.7, "RPBE": -0.91}, "agreement": "The slab's 3 methods with dispersion agree on the sign, and span 0.12 eV, or 19% of r²SCAN+rVV10's value. RPBE, without dispersion, has the same sign as r²SCAN+rVV10."}], "notes": ["HSE06-D3(BJ)'s values are less sure, since the program warned of the state “As in the top atomic layer”, the state “As in the second atomic layer”, the state “As in the third atomic layer (between the dimer rows)”, the state “As in the third atomic layer (under a dimer row)”, the state “As in the fourth atomic layer (between the dimer rows)”, the state “As in the fourth atomic layer (under a dimer row)”, the state “As in the sixth atomic layer” and the state “As in the ninth atomic layer” (gap may close)."], "states": {"about": "All of these are r²SCAN+rVV10's, unless a key names another method. An atom's number is its place in the cell, and a bonded neighbour is any atom within about 1.3 times the sum of the covalent radii, which at a saddle can be a mere contact. Bader's charges are left out where their basins were doubtful, and on a slab with covalent bonds between like atoms, where their signs can mislead. Löwdin's are on another scale, and are too positive by the electrons that their orbitals miss, as their mean shows. Atoms' moments are Hirshfeld's. A slab's gap and edges are those of the whole thin slab at its k-points, surface states and underside included, so they aren't the material's own. Those points omit Γ, so they can overstate even the slab's gap, and serve only to compare states. Where a molecule has no bound empty level, its LUMO is a state of its box. The dipole is the whole cell's, and is positive where its positive end is on top.", "each": [{"state": "As in the top atomic layer", "formula": "Si₂₂₃AsH₄₈", "forms_relaxed_by_dft": 1, "bonded_neighbours_Å": {"As11": "H271 1.51, Si23 2.45, Si27 2.45, Si12 2.46"}, "loewdin_charges_e": {"As11": 0.12, "mean of all atoms": 0.04}, "moments_muB": {"cell": 0.98}, "gap_eV": {"r²SCAN+rVV10": 0.07, "HSE06-D3(BJ)": 0.17}, "band_edges_from_the_vacuum_eV": {"HSE06-D3(BJ)": {"highest_filled": -3.76, "lowest_empty": -3.59}}, "dipole_e_Å": 0.46, "positions_Å": "As11 8.70 7.92 23.88; Si12 11.16 7.92 23.97; Si23 8.05 5.83 22.79; Si27 8.05 10.01 22.79; H271 8.24 7.92 25.32"}, {"state": "As in the second atomic layer", "formula": "Si₂₂₃AsH₄₈", "forms_relaxed_by_dft": 1, "bonded_neighbours_Å": {"As23": "Si39 2.42, Si11 2.44, Si7 2.45, Si38 2.50"}, "loewdin_charges_e": {"As23": 0.0, "mean of all atoms": 0.04}, "moments_muB": {"cell": 0.97}, "gap_eV": {"r²SCAN+rVV10": 0.06, "HSE06-D3(BJ)": 0.16}, "band_edges_from_the_vacuum_eV": {"HSE06-D3(BJ)": {"highest_filled": -3.82, "lowest_empty": -3.66}}, "dipole_e_Å": 0.35, "positions_Å": "Si7 8.72 3.90 24.01; Si11 8.72 7.97 24.01; As23 8.06 5.94 22.82; Si38 5.87 5.94 21.61; Si39 9.96 5.94 21.32"}, {"state": "As in the third atomic layer (between the dimer rows)", "formula": "Si₂₂₃AsH₄₈", "forms_relaxed_by_dft": 1, "bonded_neighbours_Å": {"As38": "Si54 2.49, Si58 2.49, Si22 2.50, Si23 2.50"}, "loewdin_charges_e": {"As38": 0.02, "mean of all atoms": 0.04}, "moments_muB": {"cell": 0.91}, "gap_eV": {"r²SCAN+rVV10": 0.05, "HSE06-D3(BJ)": 0.13}, "band_edges_from_the_vacuum_eV": {"HSE06-D3(BJ)": {"highest_filled": -3.83, "lowest_empty": -3.7}}, "dipole_e_Å": 0.31, "positions_Å": "Si22 3.75 5.94 22.88; Si23 8.13 5.94 22.88; As38 5.94 5.94 21.68; Si54 5.94 3.89 20.27; Si58 5.94 7.99 20.27"}, {"state": "As in the third atomic layer (under a dimer row)", "formula": "Si₂₂₃AsH₄₈", "forms_relaxed_by_dft": 1, "bonded_neighbours_Å": {"As39": "Si55 2.42, Si59 2.42, Si23 2.43, Si24 2.43"}, "loewdin_charges_e": {"As39": 0.03, "mean of all atoms": 0.04}, "moments_muB": {"cell": 0.98}, "gap_eV": {"r²SCAN+rVV10": 0.07, "HSE06-D3(BJ)": 0.17}, "band_edges_from_the_vacuum_eV": {"HSE06-D3(BJ)": {"highest_filled": -3.89, "lowest_empty": -3.72}}, "dipole_e_Å": 0.28, "positions_Å": "Si23 8.03 5.94 22.87; Si24 11.76 5.94 22.87; As39 9.90 5.94 21.32; Si55 9.90 3.88 20.05; Si59 9.90 8.00 20.05"}, {"state": "As in the fourth atomic layer (between the dimer rows)", "formula": "Si₂₂₃AsH₄₈", "forms_relaxed_by_dft": 1, "bonded_neighbours_Å": {"As58": "Si74 2.47, Si75 2.47, Si42 2.48, Si38 2.48"}, "loewdin_charges_e": {"As58": 0.03, "mean of all atoms": 0.04}, "gap_eV": {"r²SCAN+rVV10": 0.02, "HSE06-D3(BJ)": 0.11}, "band_edges_from_the_vacuum_eV": {"HSE06-D3(BJ)": {"highest_filled": -3.8, "lowest_empty": -3.7}}, "dipole_e_Å": 0.29, "positions_Å": "Si38 5.94 5.88 21.71; Si42 5.94 9.95 21.71; As58 5.94 7.92 20.30; Si74 3.95 7.92 18.83; Si75 7.92 7.92 18.83"}, {"state": "As in the fourth atomic layer (under a dimer row)", "formula": "Si₂₂₃AsH₄₈", "forms_relaxed_by_dft": 1, "bonded_neighbours_Å": {"As59": "Si39 2.42, Si43 2.42, Si76 2.43, Si75 2.43"}, "loewdin_charges_e": {"As59": 0.03, "mean of all atoms": 0.04}, "moments_muB": {"cell": 0.8}, "gap_eV": {"r²SCAN+rVV10": 0.04, "HSE06-D3(BJ)": 0.12}, "band_edges_from_the_vacuum_eV": {"HSE06-D3(BJ)": {"highest_filled": -3.84, "lowest_empty": -3.72}}, "dipole_e_Å": 0.26, "positions_Å": "Si39 9.90 5.88 21.40; Si43 9.90 9.95 21.40; As59 9.90 7.92 20.09; Si75 7.81 7.92 18.85; Si76 11.98 7.92 18.85"}, {"state": "As in the sixth atomic layer", "formula": "Si₂₂₃AsH₄₈", "forms_relaxed_by_dft": 1, "bonded_neighbours_Å": {"As87": "Si102 2.44, Si75 2.45, Si71 2.45, Si103 2.47"}, "loewdin_charges_e": {"As87": 0.03, "mean of all atoms": 0.04}, "moments_muB": {"cell": 0.8}, "gap_eV": {"r²SCAN+rVV10": 0.04, "HSE06-D3(BJ)": 0.12}, "band_edges_from_the_vacuum_eV": {"HSE06-D3(BJ)": {"highest_filled": -3.87, "lowest_empty": -3.76}}, "dipole_e_Å": 0.17, "positions_Å": "Si71 7.87 3.91 18.92; Si75 7.87 7.97 18.92; As87 7.88 5.94 17.55; Si102 5.87 5.94 16.16; Si103 9.97 5.94 16.23"}, {"state": "As in the ninth atomic layer", "formula": "Si₂₂₃AsH₄₈", "forms_relaxed_by_dft": 1, "bonded_neighbours_Å": {"As139": "Si122 2.45, Si151 2.45, Si155 2.45, Si123 2.46"}, "loewdin_charges_e": {"As139": 0.02, "mean of all atoms": 0.04}, "moments_muB": {"cell": 0.86}, "gap_eV": {"r²SCAN+rVV10": 0.04, "HSE06-D3(BJ)": 0.12}, "band_edges_from_the_vacuum_eV": {"HSE06-D3(BJ)": {"highest_filled": -3.9, "lowest_empty": -3.78}}, "dipole_e_Å": 0.04, "positions_Å": "Si122 5.87 7.92 14.91; Si123 9.97 7.92 14.96; As139 7.93 7.92 13.58; Si151 7.92 5.88 12.21; Si155 7.92 9.95 12.21"}, {"state": "As in the top atomic layer, without that site's H", "formula": "Si₂₂₃AsH₄₇", "forms_relaxed_by_dft": 1, "bonded_neighbours_Å": {"As11": "Si23 2.45, Si27 2.45, Si12 2.46"}, "loewdin_charges_e": {"As11": -0.14, "mean of all atoms": 0.04}, "gap_eV": {"r²SCAN+rVV10": 1.05, "HSE06-D3(BJ)": 1.48}, "band_edges_from_the_vacuum_eV": {"r²SCAN+rVV10": {"highest_filled": -5.03, "lowest_empty": -3.97}, "HSE06-D3(BJ)": {"highest_filled": -5.24, "lowest_empty": -3.76}}, "dipole_e_Å": 0.08, "positions_Å": "As11 8.58 7.92 24.27; Si12 11.03 7.92 24.03; Si23 8.08 5.98 22.87; Si27 8.08 9.85 22.87"}, {"state": "H₂ in the gas", "formula": "H₂", "bonded_neighbours_Å": {"H1": "H2 0.74"}, "loewdin_charges_e": {"H1": 0.04, "mean of all atoms": 0.04}, "homo_lumo_gap_eV": {"r²SCAN+rVV10": 10.91, "HSE06-D3(BJ)": 11.48}}]}, "run_times": ["a run of our DFT code that needed more memory, 8 runs (272 atoms): 382 to 535 s each on 16 vCPUs (AMD EPYC).", "r²SCAN+rVV10 relaxation in our DFT code, with the learned potential PET-MAD choosing the steps, 8 runs (272 atoms): 243 to 429 s each on 32 vCPUs (AMD EPYC, Intel Xeon).", "r²SCAN+rVV10 single point in our DFT code, with a search for lower electronic states, 9 runs (271 to 272 atoms): 286 to 724 s each on 16 vCPUs (AMD EPYC, Intel Xeon).", "r²SCAN+rVV10 relaxation in our DFT code, with the learned potential PET-MAD choosing the steps (271 atoms): 153 s on 16 vCPUs (AMD EPYC).", "r²SCAN+rVV10 relaxation of a molecule in our DFT code, with the learned potential PET-MAD choosing the steps (2 atoms): 15 s on 8 vCPUs (AMD EPYC).", "r²SCAN+rVV10 single point of a molecule in our DFT code, with a search for lower electronic states (2 atoms): 18 s on 8 vCPUs (AMD EPYC).", "rev-vdW-DF2 single point in our DFT code, with a search for lower electronic states, 9 runs (271 to 272 atoms): 209 to 706 s each on 16 vCPUs (AMD EPYC, Intel Xeon).", "RPBE single point in our DFT code, with a search for lower electronic states, 9 runs (271 to 272 atoms): 175 to 406 s each on 16 vCPUs (AMD EPYC).", "HSE06-D3(BJ) single point in our DFT code, with a search for lower electronic states, 9 runs (271 to 272 atoms): 33 to 48 s each on one H200.", "rev-vdW-DF2 single point of a molecule in our DFT code, with a search for lower electronic states (2 atoms): 9 s on 8 vCPUs (AMD EPYC).", "RPBE single point of a molecule in our DFT code, with a search for lower electronic states (2 atoms): 6 s on 8 vCPUs (AMD EPYC).", "HSE06-D3(BJ) single point of a molecule in our DFT code, with a search for lower electronic states (2 atoms): 9 s on 8 vCPUs (AMD EPYC).", "ωB97M-V single point of a molecule in our DFT code, with a search for lower electronic states (2 atoms): 22 s on 8 vCPUs (AMD EPYC)."]}